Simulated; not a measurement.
{"formula": "Pd4B", "space_group": "C2/c", "property": "surface energy and work function", "of": {"face": "(1 1 0)", "termination": "Pd, with Pd at 0.55 Å, Pd at 1.06 Å and B at 1.15 Å beneath it as cut"}, "method": {"name": "r²SCAN on a slab", "program": "dft", "known_error": "In our r²SCAN tests, work functions were 0.2 eV too low on average and up to 0.7 (37 faces of 16 crystals), and five elements' mean surface energies within 21% of measurement; compounds' are untested."}, "notes": ["The surface stress is rough: in our test on one face of a metal, it went from 0.8 to 1.9 N/m with the mesh and the thickness.", "The cut breaks 51.8 Pd–Pd (2.79 to 2.95 Å) and 6.5 Pd–B (2.12 Å) bonds per nm², for the two new faces together.", "The slab is bare and stoichiometric. A learned potential (PET-OMat) chose its cut and starting positions, from which r²SCAN relaxed it. A reconstruction may have been missed, and no other thickness was tried."], "structure": {"cell": {"a": 5.748, "b": 11.534, "c": 4.955, "beta": 124.11}, "sites": [["Pd", "8f", 0.2435, 0.0579, 0.2509], ["Pd", "8f", 0.2463, 0.186, 0.7422], ["B", "4e", 0, 0.6786, 0.25]], "relaxed_in": "r²SCAN", "starting_structure": "a calculated one from the Alexandria database", "slab": {"atoms": 30, "thickness_A": 13.2, "surface_cell": {"a": 4.96, "b": 6.44, "gamma": 75.5}}}, "values": {"surface_energy_J_per_m2": 1.61, "work_function_eV": 4.66, "tensile_surface_stress_averaged_over_directions_N_per_m": 1.3, "outer_atoms_move_out_from_slab_middle_A": {"Pd": -0.14}}, "ground_state": {"method": "r²SCAN", "program": "dft", "energy_above_hull_meV_per_atom": 0, "magnetic_order": "none"}, "run_times": {"this_property": ["The learned potential PET-OMat, first guess at the structure, which DFT may not use (10 atoms): 17 s on 4 vCPUs (Intel Xeon).", "The learned potential PET-OMat, screening and relaxations of candidate slabs, 4 runs (at most 112 atoms): from 44 s (1 face) to 3.2 min (15 faces) on 16 vCPUs, summing to 5.5 min.", "r²SCAN relaxation in a fixed cell, 3 runs (30 atoms, cell with vacuum, 4 steps): from 41 s (64 k-points) to 56 s (48 k-points) on 16 vCPUs (AMD EPYC), summing to 2.3 min.", "r²SCAN single point, 3 runs (30 atoms, cell with vacuum): from 57 s to 60 s (both of those: 99 k-points) on 16 vCPUs (AMD EPYC), summing to 2.9 min.", "r²SCAN single point, 3 runs (10 atoms): from 47 s (1,452 k-points) to 2.2 min (1,485 k-points) on 4 vCPUs, summing to 5.0 min.", "Together these used 3.2 vCPU-hours.", "These runs were for 3 cuts of its faces together."]}}